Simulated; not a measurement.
{"material": "amorphous Ge₁₄Te₇₆Se₁₀", "family": "infrared chalcogenide glasses", "design": {"base": "Te", "second": "Ge", "second_percent": 14, "third": "Se", "third_percent": 10, "fourth": null, "fourth_percent": 0}, "nominal_atomic_percent": {"Ge": 14.0, "Se": 10.0, "Te": 76.0}, "method": "One cell of this glass, which learned potentials quenched from the melt and DFT then relaxed. One cell's values scatter about the glass's. The melts were cooled under a load, which was chosen to bring six trial glasses near their measured densities. So fast a quench leaves more disorder than a real glass has, and the composition may really crystallise or unmix. VASP then calculated the cells in r²SCAN+rVV10 at one k-point, without spin. A cell counts as relaxed if no force is over 0.15 eV/Å. A learned potential proposes how the ions follow a strain or a field, and directions in which it slides are pinned. That can leave one cell's modulus a fifth too high. The moduli are Voigt's averages, an upper bound. Neighbours are counted within 0.4 Å of the sum of their covalent radii but not across four-membered rings, and their means are over the atoms. The mean bond length averages each kind of bond's median. The formation energy is from the elements' crystals and molecules, whose runs had their own cutoff and k-meshes, with no correction. The electrons' responses are plain r²SCAN's. The spectrum is of independent electrons on a finer mesh, with the empty bands raised by HSE06's shift. Tauc's line is fitted where α is 100,000 to 400,000 per cm. The index is at 1550 nm, from that spectrum alone. The index leaves out the defects' absorption, below the Tauc gap or under 0.25 eV in r²SCAN. A nearly gapless cell's index can be a fifth from the others'.", "check_against_measurements": {"summary": "Against measurements on chalcogenide films and glasses, this method's mean error, and its root-mean-square error in a change, were: density 3% low and 4% (32 cases, and 1 with no value); Young's modulus 14% low and 20% (32 cases); index 7% high and 11% (18 cases); dielectric constant κ 4% high and 24% (8 cases, and 2 with no value); Tauc gap 22% low and 29% (27 cases). Over amorphous materials of all sorts, they were 1% high and 2% for 50 bond lengths, and 1% high and 13% for 53 coordination numbers. Between like materials the Tauc gap did no better than predicting no change. There were too few cases to judge dielectric constant κ. No formation energy or thermal conductivity was compared.", "properties": {"density": {"bar": "met", "least_change_taken_as_resolved": "10%"}, "Young's modulus": {"bar": "missed, with an error in a change of 20%, against a bar of 13% and 44% for predicting no change", "least_change_taken_as_resolved": "22%"}, "refractive index": {"bar": "missed, with an error in a change of 11%, against a bar of 3.5% and 22% for predicting no change", "least_change_taken_as_resolved": "13%"}, "mean bond length": {"bar": "missed, with an error in a change of 2.7% among films, against a bar of 2% and 22% for predicting no change", "least_change_taken_as_resolved": "4%"}, "mean coordination number": {"bar": "missed, with an error in a change of 13% (15% among films), against a bar of 10% and 69% for predicting no change", "least_change_taken_as_resolved": "17%"}}, "failed": {"Tauc gap, between like materials": "an error in a change of 29%, against a bar of 9% and 24% for predicting no change"}}, "atoms_in_the_cell": {"Ge": 14, "Se": 10, "Te": 76}, "density_g_per_cm3": 5.433, "youngs_modulus_gpa": 18.812, "mean_coordination": 2.44, "mean_bond_length_angstrom": 2.714, "formation_energy_ev_per_atom": 0.05, "bulk_modulus_gpa": 14.402, "shear_modulus_gpa": 7.335, "failures": [], "structure_from_the_learned_potential": {"cubic_cell_side_angstrom": 15.141, "positions_angstrom": {"Ge": [[2.949, 0.184, 5.274], [9.158, 1.338, 13.975], [8.876, 3.379, 1.341], [12.086, 9.379, 4.168], [12.728, 7.033, 11.578], [6.245, 14.703, 4.688], [11.39, 2.574, 9.097], [11.333, 14.67, 11.018], [3.635, 0.892, 11.449], [10.108, 9.08, 1.718], [0.112, 14.506, 12.278], [14.048, 4.998, 9.35], [7.543, 6.263, 3.005], [4.357, 13.483, 1.933]], "Se": [[4.631, 13.737, 6.106], [0.285, 1.701, 12.622], [9.767, 9.885, 3.939], [10.365, 0.445, 9.05], [8.544, 3.62, 14.108], [10.288, 3.676, 7.291], [6.762, 4.152, 2.187], [5.325, 0.388, 2.613], [11.9, 6.121, 9.45], [13.755, 2.687, 8.747]], "Te": [[13.334, 5.762, 5.648], [8.159, 8.011, 7.825], [14.91, 5.583, 11.758], [6.586, 9.313, 5.742], [9.208, 10.657, 8.904], [15.125, 4.574, 0.533], [1.623, 9.386, 5.944], [3.699, 13.588, 14.572], [12.696, 9.591, 11.033], [1.174, 0.45, 7.242], [4.529, 1.46, 13.844], [0.01, 9.666, 9.801], [4.132, 10.82, 14.805], [4.23, 7.628, 0.887], [11.306, 6.756, 13.764], [10.575, 11.032, 0.025], [4.171, 3.267, 8.624], [14.599, 10.825, 13.939], [14.009, 1.401, 0.56], [2.65, 6.281, 9.761], [5.48, 7.163, 4.378], [0.221, 7.227, 14.744], [1.63, 8.584, 1.611], [3.428, 7.201, 13.382], [4.259, 2.604, 5.884], [11.785, 11.189, 7.774], [9.608, 13.055, 12.109], [9.513, 5.8, 4.572], [5.732, 4.355, 11.629], [7.896, 4.503, 9.488], [12.502, 8.406, 6.557], [2.119, 12.836, 3.229], [9.351, 0.774, 1.357], [5.533, 1.047, 9.656], [0.138, 2.595, 4.262], [2.382, 1.786, 2.891], [7.187, 1.757, 5.721], [7.919, 12.855, 4.022], [11.651, 2.483, 5.439], [0.047, 6.958, 3.796], [3.57, 4.161, 13.697], [7.651, 14.954, 12.476], [9.561, 9.363, 12.568], [0.604, 6.018, 7.663], [1.466, 10.317, 12.231], [12.416, 7.82, 2.09], [5.668, 10.007, 10.863], [2.53, 13.643, 11.434], [11.634, 1.415, 12.851], [14.347, 13.676, 14.569], [10.794, 13.247, 5.985], [1.281, 13.037, 8.309], [2.998, 4.5, 1.773], [13.621, 0.545, 3.179], [9.771, 0.615, 4.638], [7.295, 12.367, 7.671], [3.095, 10.22, 8.153], [8.88, 6.973, 10.826], [1.704, 2.411, 10.557], [3.329, 10.415, 3.987], [6.704, 5.491, 7.199], [13.556, 11.431, 3.29], [14.667, 12.14, 6.233], [13.662, 13.685, 10.347], [13.277, 14.587, 6.367], [6.788, 10.315, 13.365], [6.1, 11.539, 2.09], [2.206, 5.325, 4.437], [5.739, 12.689, 9.976], [4.402, 7.654, 8.202], [6.212, 7.029, 12.369], [8.059, 7.724, 0.868], [10.955, 3.708, 11.382], [12.427, 4.309, 14.724], [11.524, 12.787, 2.049], [10.854, 4.884, 2.235]]}}, "structure_relaxed_by_dft": {"cubic_cell_side_angstrom": 15.207, "positions_angstrom": {"Ge": [[3.123, 1.074, 5.407], [9.001, 1.316, 13.957], [8.847, 3.362, 1.324], [12.252, 9.496, 4.179], [12.91, 6.825, 11.576], [6.15, 15.083, 4.599], [11.348, 2.313, 9.171], [11.229, 14.485, 11.146], [3.398, 0.737, 11.487], [10.17, 9.101, 1.797], [15.088, 14.394, 12.41], [13.999, 4.68, 9.282], [7.587, 6.311, 3.141], [4.448, 13.455, 1.896]], "Se": [[4.361, 14.325, 5.937], [15.17, 1.556, 12.565], [9.897, 9.891, 4.032], [10.293, 0.2, 9.16], [8.688, 3.673, 14.128], [10.221, 3.54, 7.454], [6.77, 4.253, 2.155], [5.26, 0.448, 2.429], [11.876, 5.843, 9.548], [13.688, 2.366, 8.677]], "Te": [[13.599, 5.852, 5.624], [8.529, 8.061, 8.306], [15.043, 5.287, 11.605], [6.854, 9.339, 6.096], [9.754, 10.913, 9.213], [0.112, 4.648, 0.419], [1.49, 9.543, 5.853], [3.773, 13.424, 14.584], [12.854, 9.368, 10.89], [0.982, 0.978, 6.87], [4.311, 1.345, 13.911], [0.237, 9.727, 10.165], [4.453, 10.695, 14.97], [4.058, 7.301, 0.963], [11.615, 6.62, 13.876], [10.56, 11.122, 0.137], [4.237, 3.777, 9.379], [13.961, 10.917, 14.026], [14.471, 1.491, 0.539], [2.891, 6.729, 9.998], [5.647, 7.243, 4.648], [0.477, 7.206, 14.374], [1.639, 8.628, 1.373], [3.422, 7.158, 12.823], [4.504, 3.207, 6.04], [12.153, 11.36, 7.609], [9.333, 13.104, 12.334], [9.581, 5.567, 4.574], [5.739, 4.094, 11.898], [8.082, 4.322, 9.77], [12.736, 8.671, 6.636], [2.196, 12.708, 3.113], [9.08, 0.705, 1.266], [5.146, 1.051, 9.579], [0.068, 2.715, 4.062], [2.307, 1.471, 2.92], [7.253, 1.981, 5.672], [7.751, 13.094, 4.26], [11.603, 2.542, 5.507], [0.184, 7.04, 3.583], [3.391, 4.038, 13.674], [7.572, 15.192, 12.231], [9.705, 9.391, 12.481], [0.396, 5.801, 7.549], [1.086, 10.215, 12.891], [12.507, 7.841, 2.127], [5.785, 9.884, 10.872], [2.29, 13.551, 11.518], [11.541, 1.143, 13.016], [14.209, 13.713, 14.77], [10.833, 13.452, 5.895], [1.323, 13.669, 8.122], [3.202, 4.723, 1.79], [13.573, 0.694, 3.081], [9.743, 0.671, 4.572], [7.737, 12.262, 7.781], [3.078, 10.677, 7.876], [9.253, 6.938, 11.062], [1.556, 2.383, 10.677], [3.289, 10.243, 3.836], [6.929, 5.758, 7.743], [13.58, 11.622, 3.201], [14.87, 12.545, 6.104], [13.518, 13.436, 10.507], [13.287, 14.874, 6.253], [6.97, 10.125, 13.436], [6.313, 11.632, 2.106], [2.402, 5.394, 4.388], [5.771, 12.433, 9.804], [4.541, 8.303, 8.228], [6.252, 6.858, 12.49], [8.059, 7.817, 1.018], [11.202, 3.491, 11.482], [12.697, 4.164, 14.715], [11.329, 12.831, 2.211], [10.869, 4.797, 2.203]]}}, "run_times": ["melt and quench on a learned NEP in LAMMPS, and an anneal on PET-MAD-S 1.6, 6 runs (100 atoms): 1,074 to 1,186 s each on 4 vCPUs (AMD EPYC).", "r²SCAN+rVV10 relaxation in VASP, 6 runs (100 atoms): 1,089 to 2,007 s each on 16 vCPUs (AMD EPYC, Intel Xeon).", "r²SCAN response to a field in VASP, with no result, 3 runs: 201 to 13,158 s each on 16 vCPUs (AMD EPYC).", "r²SCAN+rVV10 elastic constants in VASP, 6 runs (100 atoms): 923 to 1,988 s each on 16 vCPUs (AMD EPYC, Intel Xeon).", "HSE06 levels in VASP, 4 runs (100 atoms): 185 to 306 s each on 16 vCPUs (AMD EPYC).", "r²SCAN optical spectrum in VASP, 4 runs (100 atoms): 568 to 1,204 s each on 16 vCPUs (AMD EPYC).", "r²SCAN response to a field in VASP (100 atoms): 3,764 s on 16 vCPUs (AMD EPYC)."]}